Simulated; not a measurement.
{"formula": "Er2S3", "space_group": "P2_1/m", "property": "an insulator's optical gap, which is its quasiparticle gap less the exciton's binding", "method": {"name": "G₀W₀ with the Wannier–Mott model, starting from the crystal as relaxed in r²SCAN", "program": "dft", "as_run": ["Optical gap by G₀W₀, with the Wannier–Mott model in place of the Bethe–Salpeter equation, in the DFT code, from r²SCAN's states on its structure from r²SCAN. Spin–orbit coupling, phonons and the ions' screening are left out."], "by_quantity": ["optical gap: G₀W₀ and the Wannier–Mott model, for the lowest exciton, which may be dark or indirect; with the binding by the Wannier–Mott model"], "in_general": "The lowest singlet exciton's binding energy is taken off G₀W₀'s gap from r²SCAN, which copper can make 1 eV too low. Spin–orbit coupling, phonons and the ions' screening are left out. The result missed 45 measured optical gaps above 3 eV by 0.4 eV on average, against HSE06's 0.8. It was 0.3 eV too high in d⁰ and f⁰ oxides under 5 eV, probably partly because our basis is incomplete, and averaged 0.3 too low above 5 eV. The DFT code calculates the quasiparticle levels and solves the equation. Our own scripts extrapolate both in k-points and basis, subtract the binding from the gap, and use the Wannier–Mott formula for an exciton that is too wide.", "caveats": ["No parameter was fitted to measurement, but r²SCAN is G₀W₀'s usual start here because it came nearest to measured gaps in tests, which may have included this crystal.", "Our PAW files hold the 4f electrons of Er in the core, as those of a trivalent ion, so its 4f moments and levels are left out unless a method treats that shell by name."]}, "notes": ["Optical gap by G₀W₀, with the Wannier–Mott model in place of the Bethe–Salpeter equation, in the DFT code, from r²SCAN's states on its structure from r²SCAN. Spin–orbit coupling, phonons and the ions' screening are left out.", "The 4f electrons of Er are held in the core, so this is the gap between the other bands, and any 4f level inside it is missed. There is no harder PAW file with that core, so every run has the usual one for Er."], "caution": "Some of these results are doubtful; see the notes after them.", "structure": {"cell": {"a": 10.077, "b": 3.975, "c": 17.489, "beta": 98.64}, "sites": [["Er", "2e", 0.0131, 0.25, 0.1006], ["Er", "2e", 0.3112, 0.25, 0.4797], ["Er", "2e", 0.3124, 0.25, 0.7793], ["Er", "2e", 0.3758, 0.25, 0.0701], ["Er", "2e", 0.6699, 0.25, 0.7183], ["Er", "2e", 0.9515, 0.25, 0.3852], ["S", "2e", 0.1328, 0.25, 0.969], ["S", "2e", 0.1815, 0.25, 0.3187], ["S", "2e", 0.2309, 0.25, 0.6273], ["S", "2e", 0.4477, 0.25, 0.9247], ["S", "2e", 0.4928, 0.25, 0.2322], ["S", "2e", 0.5485, 0.25, 0.5759], ["S", "2e", 0.7898, 0.25, 0.8681], ["S", "2e", 0.8624, 0.25, 0.2174], ["S", "2e", 0.8844, 0.25, 0.5323]], "relaxed_in": "r²SCAN", "starting_structure": "a measured one from the Crystallography Open Database"}, "values": {"optical_gap_by_G₀W₀_and_the_Wannier–Mott_model_in_eV": "2.79 (with the binding by the Wannier–Mott model)", "energy_of_the_lowest_direct_exciton_by_G₀W₀_and_the_Wannier–Mott_model_in_eV": 2.79, "excess_of_the_least_direct_gap_over_the_band_gap_by_G₀W₀_before_the_exciton_in_eV": 0, "binding_energy_of_the_exciton_that_the_optical_gap_counts_in_eV": "0.12 (by the Wannier–Mott model)", "band_gap_by_G₀W₀_before_the_exciton_in_eV": 2.91, "is_found_to_have_a_dark_or_weak_lowest_exciton_with_no_bright_line_within_0.4_eV_(counted_as_no_if_its_brightness_isn't_calculated)": false}, "notes_on_the_results": {"notes": ["Band gap by G₀W₀: 2.91 eV, direct, at Γ.", "The exciton is too wide for the equation's k-meshes, so its binding there isn't settled. The Wannier–Mott model stands in, with r²SCAN's masses and an electronic permittivity of 6.06 by perturbation theory. It gives a binding energy of 0.12 eV. The exciton's brightness isn't calculated.", "Optical gap: 2.79 eV, with a numerical error of about 0.08 eV."], "on_the_method": {"caveats": ["The exciton is too wide for the equation's k-meshes, so its binding there isn't settled. The Wannier–Mott model stands in, with r²SCAN's masses and an electronic permittivity of 6.06 by perturbation theory. It gives a binding energy of 0.12 eV."], "uncertainty_of_the_calculation": {"optical gap": "0.08 eV"}}}, "run_times": {"this_calculation": ["G₀W₀@r²SCAN quasiparticle energies with their ground state, 2 runs (30 atoms): 39 s (4 k-points, 1,693 bands, 100 eV screening cutoff) and 94 s (2 k-points, 3,453 bands, 165 eV screening cutoff) on 16 vCPUs (Intel Xeon).", "G₀W₀@r²SCAN quasiparticle energies with their ground state, 2 runs (30 atoms): 59 s (10 k-points, 1,693 bands, 100 eV screening cutoff) and 5.3 min (2 k-points, 6,713 bands, 260 eV screening cutoff) on 60 vCPUs (AMD EPYC).", "G₀W₀@r²SCAN quasiparticle energies with their ground state, 2 runs (30 atoms, 2 k-points): 53 s (1,693 bands, 100 eV screening cutoff) and 81 s (1,812 bands, 105 eV screening cutoff) on 4 vCPUs (AMD EPYC).", "r²SCAN single point with band energies, 3 runs (30 atoms): from 7 s (16 k-points, bands at 5 k-points) to 22 s (60 k-points, bands at 53 k-points) on 16 vCPUs (AMD EPYC), summing to 39 s.", "r²SCAN DFPT permittivity and Born charges with their ground state (30 atoms, 36 k-points, 144-point k-mesh for the field's response in a reduced basis): 8.6 min on 16 vCPUs (AMD EPYC).", "BSE@r²SCAN singlet and triplet excitons with their ground state and RPA screening, 3 runs (30 atoms, 16 valence and 6 conduction bands, 556 empty bands in the screening, 50 eV screening cutoff): from 78 s (10 k-points) to 2.5 min (18 k-points) on 16 vCPUs (AMD EPYC), summing to 5.2 min.", "Together these used 11 vCPU-hours."]}}